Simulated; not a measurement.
{"formula": "Ac2ClF5", "space_group": "Immm", "property": "spin–orbit splittings at the band edges", "method": {"name": "r²SCAN with spin–orbit coupling", "program": "dft", "known_error": "In our tests on 11 semiconductors with no atom heavier than tellurium, r²SCAN's split-off energies were typically 5% under the measured ones (in Carrier and Wei, arXiv:cond-mat/0403409), while its gaps are usually too narrow, and its spin splittings have had only one test against measurement (Sakano et al., arXiv:1205.3005)."}, "notes": ["The bands, and so the gap, were made self-consistent with spin–orbit coupling, with no atom moved.", "The crystal has an inversion, which with time reversal keeps every level twofold, so no band's spins are split.", "Coordinates of k are in the reciprocal axes of the conventional cell.", "The remaining notes are on the crystal's structure and ground state.", "The gap of a halide in r²SCAN is typically 25 to 35% too narrow, by our tests."], "values": {"r²SCAN_gap_without_the_coupling_eV": 6.64, "r²SCAN_gap_with_the_coupling_eV": 6.64, "valence_top_at": "near k = (0.25, 0, 0)", "conduction_bottom_at": "Γ", "valence_spin_splitting_meV": 0, "valence_spin_splitting_coefficient_α_eV_Å": 0, "conduction_spin_splitting_meV": 0, "conduction_spin_splitting_coefficient_α_eV_Å": 0}, "structure": {"cell": {"a": 4.203, "b": 7.548, "c": 9.749}, "sites": [["Ac", "4i", 0, 0, 0.2591], ["Cl", "2b", 0, 0.5, 0.5], ["F", "2c", 0.5, 0.5, 0], ["F", "8l", 0, 0.3215, 0.1875]], "relaxed_in": "r²SCAN", "starting_structure": "a calculated one from the Alexandria database"}, "ground_state": {"method": "r²SCAN", "program": "dft", "energy_above_hull_meV_per_atom": 51, "magnetic_order": "none"}, "notes_on_the_results": {"notes": ["Without the coupling, neither edge is a threefold level that lies clear of the other bands, so no split-off energy is given."]}, "run_times": {"this_property": ["r²SCAN+SOC single point with band energies (8 atoms, 72 k-points, with a search for the band edges over many further k-points): 69 s on 16 vCPUs (Intel Xeon)."]}}